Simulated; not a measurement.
{"formula": "ZrTi2Pd4As4", "space_group": "Pm", "property": "relaxed structure and formation energy", "method": {"name": "r²SCAN", "program": "dft", "known_error": "On compounds other than oxides and halides in our tests, it missed measured formation enthalpies by 0.06 eV per atom and volumes by 1.6% on average. Its competing phases and elements may have used any of our builds. Put on one zero, their energies agreed within 0.13 meV per atom in nine of ten, but about one magnetic run in fifty ended in another state."}, "notes": ["A learned potential took the relaxation's first steps, and DFT finished it. No distortion of lower symmetry was looked for, except any that an order of spins or orbitals brings, so the crystal may be unstable against one.", "The hull is built from a list of measured and predicted phases of these elements, in the same method. Most of those were relaxed by a learned potential and then loosely by DFT, which in a few left the potential's cell as it was.", "In our tests the cohesive energies of 22 transition metals missed by 0.4 eV per atom on average, and a compound carries its elements' errors in proportion.", "The states at the Fermi level are averaged over about 0.1 eV.", "A label such as Ti1 counts that element's sites, in the structure's order.", "Our list of phases has no other structure of this formula, so none was compared."], "values": {"formation_energy_eV_per_atom": -0.808, "energy_above_hull_meV_per_atom": 2, "cohesive_energy_eV_per_atom": 4.71, "band_gap_eV": 0.0, "states_at_fermi_level_per_eV_per_atom": 0.16, "unenhanced_sommerfeld_coefficient_mJ_per_K2_per_mol_of_atoms": 0.37, "density_g_per_cm3": 8.02, "volume_Å3_per_atom": 17.17, "magnetic_order": "none", "dimensions_of_bonding": 3, "is_polar": true, "nearest_neighbours_Å": {"Pd–As": 2.44, "Ti–As": 2.53, "Zr–As": 2.71}, "neighbours": {"Zr": "5 As (2 at 2.71, 1 at 2.76 and 2 at 2.90 Å), 6 Pd (1 at 2.89, 4 at 2.96 and 1 at 3.16 Å) and 2 Ti at 3.51 Å", "Ti1": "5 As (3 at 2.70 and 2 at 2.82 Å), 6 Pd at 2.87 to 3.20 Å, 2 Ti at 3.29 and 3.40 Å and 2 Zr at 3.51 Å", "Ti2": "5 As (1 at 2.53, 2 at 2.62 and 2 at 2.79 Å), 6 Pd (2 at 2.96, 3 at 2.99 and 1 at 3.17 Å) and 2 Ti at 3.29 and 3.40 Å", "Pd1": "4 As (1 at 2.47, 2 at 2.48 and 1 at 2.64 Å), 2 Pd at 2.87 Å, 4 Ti (2 at 2.94 and 2 at 2.96 Å) and 1 Zr at 3.16 Å [PdAs₄ tetrahedron, angles 92 to 119°]", "Pd2": "4 As (1 at 2.44, 2 at 2.54 and 1 at 2.67 Å), 2 Pd at 2.77 Å, 1 Zr at 2.89 Å and 4 Ti (2 at 2.95 and 2 at 2.99 Å) [PdAs₄ tetrahedron, angles 96 to 118°]", "Pd3": "4 As (2 at 2.52, 1 at 2.53 and 1 at 2.76 Å), 2 Pd at 2.77 Å, 2 Ti at 2.87 and 3.17 Å and 2 Zr at 2.96 Å [PdAs₄ tetrahedron, angles 96 to 116°]", "Pd4": "4 As (1 at 2.49, 2 at 2.54 and 1 at 2.59 Å), 2 Pd at 2.87 Å, 2 Zr at 2.96 Å and 2 Ti at 2.99 and 3.20 Å", "As1": "4 Pd (1 at 2.47, 2 at 2.52 and 1 at 2.67 Å) and 4 Ti (2 at 2.62 and 2 at 2.82 Å)", "As2": "4 Pd (1 at 2.44, 2 at 2.54 and 1 at 2.64 Å), 4 Ti (2 at 2.70 and 2 at 2.79 Å) and 1 Zr at 2.76 Å", "As3": "4 Pd (2 at 2.48, 1 at 2.53 and 1 at 2.59 Å), 1 Ti at 2.70 Å and 2 Zr at 2.71 Å", "As4": "4 Pd (1 at 2.49, 2 at 2.54 and 1 at 2.76 Å), 1 Ti at 2.53 Å and 2 Zr at 2.90 Å"}, "shortest_distances_of_other_pairs_Å": {"Zr–Zr": 3.87}, "lowest_mixture_of_other_formulas": [{"formula": "TiAs", "space_group": "P6_3/mmc", "share_of_atoms": 0.364, "formation_energy_eV_per_atom": -1.06, "structure_is_from": "the Materials Project"}, {"formula": "Zr3Pd4As4", "space_group": "Pm", "share_of_atoms": 0.259, "formation_energy_eV_per_atom": -0.934, "structure_is_from": "OQMD"}, {"formula": "Pd5As2", "space_group": "P6_3", "share_of_atoms": 0.236, "formation_energy_eV_per_atom": -0.376, "structure_is_by_analogy": true}, {"formula": "ZrPd5As", "space_group": "P4/mmm", "share_of_atoms": 0.141, "formation_energy_eV_per_atom": -0.662, "structure_is_from": "Alexandria"}], "energy_above_that_mixture_meV_per_atom": 2}, "structure": {"cell": {"a": 6.413, "b": 3.866, "c": 7.617, "beta": 90.59}, "sites": [["Zr", "1a", 0, 0, 0], ["Ti", "1b", 0.0846, 0.5, 0.379], ["Ti", "1b", 0.5775, 0.5, 0.5043], ["Pd", "1a", 0.3942, 0, 0.2527], ["Pd", "1a", 0.9037, 0, 0.6282], ["Pd", "1b", 0.1795, 0.5, 0.7485], ["Pd", "1b", 0.6853, 0.5, 0.1236], ["As", "1a", 0.3139, 0, 0.5699], ["As", "1a", 0.7995, 0, 0.3194], ["As", "1b", 0.2854, 0.5, 0.0695], ["As", "1b", 0.7543, 0.5, 0.8029]], "relaxed_in": "r²SCAN", "before_relaxation": {"source": "a calculated one from the Open Quantum Materials Database", "space_group": "Pm", "cell": {"a": 6.405, "b": 3.892, "c": 7.658, "beta": 90.52}, "sites": [["Zr", "1a", 0, 0, 0], ["Ti", "1b", 0.0834, 0.5, 0.3765], ["Ti", "1b", 0.5757, 0.5, 0.5014], ["Pd", "1a", 0.3919, 0, 0.2504], ["Pd", "1a", 0.8993, 0, 0.6294], ["Pd", "1b", 0.1809, 0.5, 0.7468], ["Pd", "1b", 0.6861, 0.5, 0.1234], ["As", "1a", 0.3119, 0, 0.5676], ["As", "1a", 0.7982, 0, 0.3193], ["As", "1b", 0.287, 0.5, 0.0671], ["As", "1b", 0.7497, 0.5, 0.8016]]}}, "notes_on_the_results": {"notes": ["Through its 5 As, Zr shares edges with 2 Zr, 2 Ti and 6 Pd, and corners with 4 Ti and 8 Pd. Through its 5 As, Ti1 shares edges with 2 Zr, 4 Ti and 6 Pd, and corners with 4 Ti (Ti–As–Ti 138 to 139°) and 8 Pd. Through its 5 As, Ti2 shares edges with 4 Ti and 6 Pd, and corners with 4 Zr, 4 Ti (Ti–As–Ti 138 to 139°) and 8 Pd. Through their 4 As, Pd1 and Pd2 each share edges with 1 Zr, 4 Ti and 2 Pd, and corners with 3 Zr, 2 Ti and 8 Pd (Pd–As–Pd 99 to 130°). Through its 4 As, Pd3 shares edges with 2 Zr, 2 Ti and 2 Pd, and corners with 6 Ti and 8 Pd (Pd–As–Pd 100 to 128°). Through its 4 As, Pd4 shares edges with 2 Zr, 2 Ti and 2 Pd, and corners with 2 Zr, 6 Ti and 8 Pd (Pd–As–Pd 99 to 130°).", "The formation energy is relative to ω-Zr (lower in r²SCAN than its usual form), ω-Ti (lower in r²SCAN than its usual form), fcc Pd (ferromagnetic in r²SCAN, unlike the real metal; the moments lower that metal by about 10 meV per Pd atom) and black As (not its usual form).", "No lower state came from starting with parallel or opposed spins.", "It has no gap, as the valence and conduction bands overlap, by at least 0.23 eV."]}, "run_times": {"relaxation_and_ground_state": ["The learned potential PET-MAD, first guess at the structure, which DFT may not use (11 atoms): 13 s on 4 vCPUs (AMD EPYC).", "r²SCAN single point, 4 runs (11 atoms): from 19 s (168 k-points, light settings) to 26 s (54 k-points, spin-polarised) on 4 vCPUs (AMD EPYC), summing to 85 s.", "r²SCAN single point, 9 runs: from 10 s (11 atoms, 168 k-points, spin-polarised, light settings) to 34 s (22 atoms, 96 k-points, spin-polarised, light settings) on 16 vCPUs (AMD EPYC), summing to 3.0 min.", "r²SCAN relaxation (11 atoms, 200 k-points, 6 steps): 22 s on 16 vCPUs (AMD EPYC).", "r²SCAN single point with band energies, 3 runs (11 atoms, 240 k-points): from 14 s (bands at 39 k-points) to 65 s (bands at 1,110 k-points) on 16 vCPUs (AMD EPYC), summing to 1.8 min.", "r²SCAN single point with band energies (11 atoms, 240 k-points, bands at 10 k-points): 34 s on 4 vCPUs (AMD EPYC).", "Together these used 91 vCPU-minutes."]}}